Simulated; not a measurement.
{"formula": "Ag2HgGeTe2Se2", "space_group": "C2", "property": "point defect", "of": {"defect": "Te vacancy"}, "method": {"name": "HSE06 supercell at one k-point, with the atoms held where r²SCAN+rVV10 left them after a search in PBEsol, and corrected for its size", "program": "VASP 6.6.1, with our DFT code for the band gap and the permittivities, and pydefect 0.10.1 for the correction", "known_error": "Seven anion vacancies' levels were 0.5 eV from measured ones on average."}, "notes": ["Only the nearest neighbours are listed, so longer bonds may be left out.", "The remaining notes are on the crystal's structure and ground state.", "The ground state's two gaps alone don't show whether spin–orbit coupling has inverted the bands.", "r²SCAN+rVV10 puts Cu's and Ag's filled d levels too high, so such a compound's gap is typically 0.6 to 1.1 eV too narrow, and can close."], "caution": "Some of these results are doubtful; see the notes after them.", "values": {"host_band_gap_eV": 0.58, "stable_charges": [2, 0], "further_charges_may_be_stable": true, "transition_levels": [{"charges": "+2/0", "above_valence_band_eV": 0.24, "below_conduction_band_eV": 0.34}]}, "structure": {"cell": {"a": 13.499, "b": 6.108, "c": 6.079, "beta": 115.28}, "sites": [["Ag", "4c", 0.2451, 0, 0.2891], ["Hg", "2a", 0, 0.4065, 0], ["Ge", "2b", 0, 0.9214, 0.5], ["Te", "4c", 0.1357, 0.1824, 0.8364], ["Se", "4c", 0.1112, 0.7208, 0.3556]], "relaxed_in": "r²SCAN+rVV10", "starting_structure": "a calculated one from the Open Quantum Materials Database"}, "ground_state": {"method": "r²SCAN+rVV10", "program": "our DFT code", "energy_above_hull_meV_per_atom": 32, "magnetic_order": "none"}, "notes_on_the_results": {"notes": ["Charges from +2 to 0 were calculated, in a supercell of 48 atoms whose images lie 11.5 Å apart. There, at one mean-value k-point, away from Γ, VASP relaxed seven defect structures with PBEsol, and then, with r²SCAN+rVV10, the best at each charge that the defect held. A relaxation stops, often at its first step in the second functional, once it is predicted to gain under 4 meV more in the first or 8 meV in the second, and that gain is counted. One that runs out of steps may have up to 50 meV left. The size correction (after Kumagai and Oba) uses a static permittivity taken as 13.1 to 18.6 by axis. In our DFT code's perturbation theory with r²SCAN a polar vibration is too near zero in frequency to fix the permittivity, and that vibration is taken as real and very soft. That functional gives this crystal a direct gap of only 0.24 eV, so the permittivity is a rough one, from a coarse k-mesh that avoids the points of high symmetry.", "VASP then ran HSE06 on three of the defect's structures and on the perfect cell, with the atoms held. Those are the states that were stable in r²SCAN or might become so, and the hybrid hasn't tested any other charge. The valence-band top is the perfect cell's highest level, moved by r²SCAN's step from its k-point to the true top, and the gap of 0.6 eV is HSE06's by our DFT code. These values leave out spin–orbit coupling, which narrows the ground state's gap by 0.10 eV.", "As the Fermi level rises through the gap, the defect's charge goes from +2 to 0. (+2/0) lies 0.24 eV above the valence-band top and 0.34 eV below the conduction-band bottom. It takes more than one electron at once (negative U), and there the charge +1 lies 0.29 eV higher. No negative state was found to be stable in the gap.", "Counting from the valence-band top, the study from r²SCAN+rVV10's energies, in the same gap, has (+2/0) at 0.20 eV.", "At a charge of +2, one Ag atom nearby moves 1.1 Å away from the site, and then has 2 Se at 2.52 to 2.59 Å, 1 Te at 2.73 Å and 1 Ag at 3.06 Å. At a charge of 0, one Ag atom nearby moves 1.0 Å away from the site, and then has 2 Se at 2.52 to 2.57 Å and 1 Te at 2.73 Å.", "No run was made at a negative charge, since the search stops where PBEsol shows no level of the defect's own for more electrons, so such a state isn't ruled out. That near the valence-band top, and at so high a charge, (+2/0) may not lie in the gap at all, given the error of the correction for the cell's size. Not every starting structure settled in the search for a distortion that traps an electron at a charge of +2, so a lower state at a charge of +1 may have been missed.", "The remaining notes are on the crystal's structure and ground state.", "The crystal's relaxation moved far from the starting structure."]}, "run_times": {"this_property": ["Our DFT code, r²SCAN single point, 2 runs (8 atoms): 12 s (48 k-points) and 23 s (200 k-points) on 4 vCPUs (AMD EPYC).", "Our DFT code, r²SCAN single point with band energies (8 atoms, 96 k-points, bands at 185 k-points): 17 s on 16 vCPUs (AMD EPYC).", "Our DFT code, r²SCAN single point with band energies (8 atoms, 96 k-points, bands at 5 k-points): 19 s on 4 vCPUs (AMD EPYC).", "Our DFT code, HSE06 single point with band energies, 2 runs (8 atoms, 75 k-points): 2.0 min (bands at 3 k-points) and 3.2 min (bands at 5 k-points) on 16 vCPUs.", "Our DFT code, HSE06 single point (8 atoms, 75 k-points): 2.5 min on 16 vCPUs (Intel Xeon Platinum 8488C).", "Our DFT code, r²SCAN single point with band energies (8 atoms, 75 k-points, bands at 4 k-points): 24 s on 4 vCPUs (Intel Xeon 6975P-C).", "Our DFT code, r²SCAN DFPT permittivity and Born charges with their ground state (8 atoms, 42 k-points): 9.4 min on 4 vCPUs (AMD EPYC 9R45).", "Our DFT code, r²SCAN DFPT Γ-point phonons with their ground state (8 atoms, 42 k-points): 92 min on 4 vCPUs (AMD EPYC 7R32).", "pydefect, finite-size charge corrections, 8 runs: 2 to 3 s each on 4 vCPUs (AMD EPYC), summing to 22 s.", "Its runs, timed or not, include those on the perfect crystal, and the semilocal search for the defect's structures."]}}